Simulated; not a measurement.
{"formula": "Pr2Zn17", "space_group": "R-3m", "property": "optical response and colour of a metal", "method": {"name": "r²SCAN", "program": "our DFT code", "known_error": "In our tests on 21 metals, its reflectance near 633 nm missed the measured one by 4 percentage points in the median, but by 19 to 28 in copper, TiN and AuAl₂, and in an earlier test by 38 in VN."}, "notes": ["The spectrum is that of independent particles, without local fields or spin–orbit coupling. The free electrons' damping isn't calculated, but taken as 0.1 eV. The transitions between bands are smeared by 0.1 eV, and their lifetimes, which would smooth peaks and dips, are left out.", "A reflectance is a flat surface's at normal incidence, and the colour is that of its mirror reflection in daylight. They and ε are means over polarisations. The film is free-standing and has that mean ε, and the sunlight is AM1.5G. The sphere is far smaller than the wavelength, and a value for a range is a mean over photon energy. The dip is the lowest clear local minimum from 390 to 750 nm, and its place is only rough.", "The 4f electrons of Pr are held in the core, so every transition from or to them is missing.", "The lowest plasmon is taken as the first energy at which ε₁ rises through zero with an ε₂ under 2, or under 5 if that zero is sharp. The strongest peak of energy loss can lie far higher. Over 8 eV ε₁ often grazes zero, so the plasmon can be many eV wide, and another zero could have counted. Its energy hasn't been tested against measurement.", "The remaining notes are on the crystal's structure and ground state.", "Pr is calculated as trivalent, with its 4f electrons held in the core, so their moment and levels are left out. Its PAW file is pslibrary's, regenerated with an added f projector that was set by agreement with VASP."], "values": {"unscreened_plasma_energy_of_free_electrons_eV": 4.24, "least_unscreened_plasma_energy_over_polarisations_eV": 4.17, "polarisation_of_plasmon_and_onset": "none, as they are those of the mean ε", "lowest_plasmon_eV": 12.47, "interband_onset_eV": null, "reflectance_percent": {"450 nm": 67, "550 nm": 60, "633 nm": 59, "650 nm": 59}, "permittivity_at_633_nm": {"ε1": 2.9, "ε2": 30}, "dip_in_reflectance": {"wavelength_nm": 650, "reflectance_percent": 59}, "interband_ε2": {"0.5 eV": 77, "0.75 eV": 57, "1 eV": 44, "1.25 eV": 33, "1.5 eV": 31, "2 eV": 30, "3 eV": 22, "5 eV": 5.5}, "colour_CIELAB": {"L*": 82, "a*": 1, "b*": -6, "C*": 6}, "sunlight_absorbed_by_an_opaque_piece_percent": 36, "daylight_through_a_10_nm_film_percent": 13, "width_of_hyperbolic_range_eV": 0.0, "absorption_of_a_small_sphere_in_water_um2_per_um3": {"400 to 700 nm": 8.7, "700 to 1350 nm": 4.2}, "mean_interband_ε2_from_800_to_2500_nm": 46}, "structure": {"cell": {"a": 8.961, "c": 13.114}, "sites": [["Pr", "6c", 0, 0, 0.3358], ["Zn", "6c", 0, 0, 0.098], ["Zn", "9d", 0.5, 0, 0.5], ["Zn", "18f", 0.2906, 0, 0], ["Zn", "18h", 0.1635, 0.8365, 0.4884]], "relaxed_in": "r²SCAN", "starting_structure": "a measured one from the Crystallography Open Database"}, "ground_state": {"method": "r²SCAN", "program": "our DFT code", "energy_above_hull_meV_per_atom": 0, "magnetic_order_without_4f_moments": "none"}, "notes_on_the_results": {"notes": ["The free electrons' plasma energy is 4.24 eV (4.2 across c and 4.4 along c). The mean ε₁ first rises through zero at 1.39 eV, but with an ε₂ of 32 that is too damped to count as a plasmon. The lowest zero that is sharp, or has little loss, is the plasmon at 12.47 eV.", "The mean ε₂ of the transitions between bands is already over 1 at 0.3 eV, the lowest energy that is looked at, so no onset is given. A clear window, in which it stays under 1 just above the plasmon, is looked for only where the plasmon lies under 5 eV.", "The absorption of a small sphere of it in water has no strong, clear peak between 0.5 and 5 eV, but rises to 62 μm² per μm³ by 5 eV. The sphere's plasmon needs ε₁ near −3.5 and a small ε₂.", "From 1.38 eV to 1.95 eV, ε₁ is negative for one polarisation and positive for another. But to count as hyperbolic it has to be larger in size than ε₂ in both, and no such range is 0.05 eV wide. Within that stretch it comes nearest at 1.76 eV, where ε is 4.9 + 30i across c and −3.3 + 29i along c."]}, "run_times": {"this_property": ["Our DFT code, r²SCAN single point with independent-particle optics (19 atoms, 200 k-points, 101 empty bands, k·p interpolation between the k-points): 50 min on 4 vCPUs (AMD EPYC)."]}}